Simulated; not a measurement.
{"formula": "NiCo5S8", "space_group": "F-43m", "property": "surface energy and work function", "of": {"face": "(1 0 0)", "termination": "half a plane of Ni, with 2 S at 1.07 Å beneath it as cut"}, "method": {"name": "r²SCAN on a slab", "program": "dft", "known_error": "In our r²SCAN tests on four faces of Fe and Ni, work functions were 0.25 to 1.0 eV too low, and Fe's mean surface energy matched measurement; other magnets' are untested."}, "notes": ["The slab was started in the crystal's magnetic order, and no other was tried at the face.", "The surface stress is rough: in our test on one face of a metal, it went from 0.8 to 1.9 N/m with the mesh and the thickness.", "The moments are sizes, for each element's outermost atoms, however deep those lie. Each is within a sphere whose radius is about 0.4 of its atom's shortest bond, so a change in that bond at the face changes the value by that alone.", "The cut leaves half of one plane on each side, and a face that ends in a whole plane can have very different values.", "The cut breaks 9.1 Co–S (2.25 Å) and 4.6 Ni–S (2.19 Å) bonds per nm², for the two new faces together.", "The slab is bare and stoichiometric. A learned potential (PET-OMat) chose its cut and starting positions, from which r²SCAN relaxed it. A reconstruction may have been missed, and no other thickness was tried.", "The remaining notes are on the crystal's structure and ground state.", "Without a U, r²SCAN can turn an insulating sulfide or selenide with moments into a metal, as r²SCAN did GaV₄S₈ in our tests, though most such metals had no gap in HSE06 either.", "r²SCAN can give a metal moments that are too large, or that the real one lacks, and can choose the wrong order."], "caution": "Some of these results are doubtful; see the notes after them.", "structure": {"cell": {"a": 9.374}, "sites": [["Ni", "4a", 0, 0, 0], ["Co", "4c", 0.25, 0.25, 0.25], ["Co", "16e", 0.6255, 0.6255, 0.6255], ["S", "16e", 0.3858, 0.3858, 0.3858], ["S", "16e", 0.865, 0.865, 0.865]], "relaxed_in": "r²SCAN", "starting_structure": "a calculated one from the Materials Project", "slab": {"atoms": 84, "thickness_A": 14.1, "surface_cell": {"a": 9.37, "b": 9.37, "gamma": 90.0}}}, "values": {"surface_energy_J_per_m2": 0.83, "work_function_eV": 5.47, "tensile_surface_stress_averaged_over_directions_N_per_m": -0.3, "outer_atoms_move_out_from_slab_middle_A": {"Ni": -1.9}, "moment_within_spheres_of_topmost_atoms_μB": {"Ni": 0.51, "Co": 0.03}, "their_moment_within_spheres_in_the_crystal_μB": {"Ni": 0.69, "Co": 0.02}}, "ground_state": {"method": "r²SCAN", "program": "dft", "energy_above_hull_meV_per_atom": 7, "magnetic_order": "ferrimagnetic"}, "notes_on_the_results": {"notes": ["Relaxing forms new Ni–S bonds of 2.25 Å in place of severed ones.", "It moves Ni atoms by up to 1.9 Å, so the values are of a face that has rearranged, and may no longer end as it was cut."]}, "run_times": {"this_property": ["The learned potential PET-OMat, first guess at the structure, which DFT may not use (14 atoms): 13 s on 4 vCPUs (AMD EPYC).", "The learned potential PET-OMat, screening and relaxations of candidate slabs, 4 runs: from 54 s (at most 96 atoms, 1 face) to 5.8 min (at most 96 atoms, 7 faces) on 16 vCPUs (AMD EPYC), summing to 11 min.", "r²SCAN relaxation in a fixed cell, 4 runs (spin-polarised, cell with vacuum): from 49 s (28 atoms, 36 k-points, 5 steps) to 7.2 min (56 atoms, 24 k-points, 6 steps) on 16 vCPUs (AMD EPYC), summing to 16 min.", "r²SCAN single point, 8 runs (spin-polarised): from 52 s (28 atoms, 81 k-points, cell with vacuum) to 6.9 min (28 atoms, 540 k-points) on 16 vCPUs, summing to 32 min.", "Together these used 16 vCPU-hours.", "These runs were for 4 cuts of its faces together."]}}